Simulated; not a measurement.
{"formula": "Ni4Fe4PdS8", "space_group": "F-43m", "property": "Bader charges", "method": {"name": "r²SCAN, with Bader's analysis of the density", "program": "our DFT code", "known_error": "In our tests on over 100 crystals, our DFT code's and VASP's mean charges of an element differed by 0.01 e in the median, and by about 0.3 e at most, in perchlorates, where our DFT code's match a calculation with all the electrons."}, "notes": ["Sites are numbered by element in the order of the structure's list, and are given only where an element's atoms differ by 0.05 e or more.", "A Bader charge is not an oxidation state: in a salt it's usually smaller, and in an alloy it also counts how the atoms share the space.", "Our own script averages the atoms' charges, and gives any maximum of the density on a bond between two like atoms of a non-metal or metalloid to those atoms.", "Electrons between the atoms, as in an electride, count as an atom's unless the density has a maximum there.", "The remaining notes are on the crystal's structure and ground state.", "r²SCAN can give a metal moments that are too large, or that the real one lacks, and can choose the wrong order."], "caution": "The crystal's structure or ground state is in some doubt; see the notes after the results.", "structure": {"cell": {"a": 10.3}, "sites": [["Ni", "16e", 0.3722, 0.3722, 0.3722], ["Fe", "16e", 0.6236, 0.6236, 0.6236], ["Pd", "4a", 0, 0, 0], ["S", "4c", 0.25, 0.25, 0.25], ["S", "4d", 0.75, 0.75, 0.75], ["S", "24f", 0.247, 0, 0]], "relaxed_in": "r²SCAN", "starting_structure": "a calculated one from the Alexandria database"}, "values": {"mean_charges_e": {"Ni": 0.44, "Fe": 0.97, "Pd": 0.41, "S": -0.76}, "charges_of_unlike_sites_e": {"S1": -0.65, "S2": -0.97, "S3": -0.74}, "mean_basin_volumes_Å3": {"Ni": 12.0, "Fe": 10.9, "Pd": 16.8, "S": 20.6}}, "ground_state": {"method": "r²SCAN", "program": "our DFT code", "energy_above_hull_meV_per_atom": 7, "magnetic_order": "antiferromagnetic"}, "notes_on_the_results": {"notes": ["The remaining notes are on the crystal's structure and ground state.", "In its magnetic order, a distortion strains the crystal by up to 0.9% and shifts atoms by up to 0.07 Å, which is averaged out in the structure that is given."]}, "run_times": {"this_property": ["Our DFT code, r²SCAN single point with Bader charges (17 atoms, 432 k-points, spin-polarised): 2.2 min on 16 vCPUs (AMD EPYC)."]}}